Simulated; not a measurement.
{"formula": "LaYPd2In4", "space_group": "Amm2", "property": "optical response and colour of a metal", "method": {"name": "r²SCAN", "program": "dft", "known_error": "In our tests on 21 metals, its reflectance near 633 nm missed the measured one by 4 percentage points in the median, but by 19 to 28 in copper, TiN and AuAl₂, and in an earlier test by 38 in VN."}, "notes": ["The spectrum is that of independent particles, without local fields or spin–orbit coupling. The free electrons' damping isn't calculated, but taken as 0.1 eV. The transitions between bands are smeared by 0.1 eV, and their lifetimes, which would smooth peaks and dips, are left out.", "A reflectance is a flat surface's at normal incidence, and the colour is that of its mirror reflection in daylight. They and ε are means over polarisations. The film is free-standing and has that mean ε, and the sunlight is AM1.5G. The sphere is far smaller than the wavelength, and a value for a range is a mean over photon energy.", "r²SCAN misplaces the f levels of La, so the transitions from or to them are unreliable.", "The lowest plasmon is taken as the first energy at which ε₁ rises through zero with an ε₂ under 2, or under 5 if that zero is sharp. The strongest peak of energy loss can lie far higher. Over 8 eV ε₁ often grazes zero, so the plasmon can be many eV wide, and another zero could have counted. Its energy hasn't been tested against measurement."], "structure": {"cell": {"a": 7.476, "b": 4.601, "c": 10.672}, "sites": [["La", "2a", 0, 0, 0], ["Y", "2b", 0.5, 0, 0.1509], ["Pd", "2a", 0, 0, 0.2814], ["Pd", "2b", 0.5, 0, 0.8685], ["In", "4c", 0.2048, 0, 0.712], ["In", "4c", 0.3044, 0, 0.4345]], "relaxed_in": "r²SCAN", "starting_structure": "a calculated one from the Open Quantum Materials Database"}, "values": {"unscreened_plasma_energy_of_free_electrons_eV": 3.39, "least_unscreened_plasma_energy_over_polarisations_eV": 2.95, "polarisation_of_plasmon_and_onset": "along b", "lowest_plasmon_eV": 12.17, "interband_onset_eV": null, "reflectance_percent": {"450 nm": 52, "550 nm": 55, "633 nm": 55, "650 nm": 55}, "permittivity_at_633_nm": {"ε1": -0.11, "ε2": 22}, "interband_ε2": {"0.5 eV": 51, "0.75 eV": 45, "1 eV": 25, "1.25 eV": 23, "1.5 eV": 25, "2 eV": 21, "3 eV": 11, "5 eV": 7.8}, "plasmonic_quality_−ε1/ε2_at_633_nm": 0.0, "colour_CIELAB": {"L*": 79, "a*": -1, "b*": 2, "C*": 3}, "sunlight_absorbed_by_an_opaque_piece_percent": 44, "daylight_through_a_10_nm_film_percent": 23, "width_of_hyperbolic_range_eV": 0.0, "absorption_of_a_small_sphere_in_water_um2_per_um3": {"400 to 700 nm": 17, "700 to 1350 nm": 5.6}, "mean_interband_ε2_from_800_to_2500_nm": 32}, "ground_state": {"method": "r²SCAN", "program": "dft", "energy_above_hull_meV_per_atom": 15, "magnetic_order": "none"}, "notes_on_the_results": {"notes": ["The free electrons' plasma energy is 3.39 eV (2.9 along a, 3.6 along b and 3.5 along c). The plasmon is given for light polarised along b, where the crystal conducts best. That polarisation's ε₁ first rises through zero at 1.10 eV, but with an ε₂ of 18 that is too damped to count as a plasmon. The lowest zero that is sharp, or has little loss, is the plasmon at 12.17 eV.", "For light polarised along b, the ε₂ of the transitions between bands is already over 1 at 0.3 eV, the lowest energy that is looked at, so no onset is given. A clear window, in which it stays under 1 just above the plasmon, is looked for only where the plasmon lies under 5 eV.", "At 633 nm, by axis, ε is 0.14 + 17i along a, −0.05 + 19i along b and −0.41 + 29i along c. Depending on the polarisation, it reflects 51% along a, 53% along b and 60% along c, a contrast of 9 points.", "The absorption of a small sphere of it in water has no strong, clear peak between 0.5 and 5 eV, but rises to 67 μm² per μm³ by 5 eV. The sphere's plasmon needs ε₁ near −3.5 and a small ε₂.", "From 2.08 eV to 4.26 eV, ε₁ is negative for one polarisation and positive for another, and that is the widest of several such stretches. But to count as hyperbolic it has to be larger in size than ε₂ in both, and no such range is 0.05 eV wide. Within that stretch it comes nearest at 3.61 eV, where ε is −3.1 + 11i along a, 3.0 + 9.9i along b and −2.2 + 7.4i along c."]}, "run_times": {"this_property": ["r²SCAN single point with independent-particle optics (8 atoms, 320 k-points, 80-point k-mesh for the optics, 135 bands, k·p interpolation between the k-points): 2.4 min on 4 vCPUs (AMD EPYC)."]}}